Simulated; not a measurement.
{"formula": "LaRhSi2", "space_group": "Cmcm", "property": "electron–phonon coupling and superconductivity", "method": {"name": "Harmonic phonons and their coupling to the electrons by linear response in r²SCAN, without spin–orbit coupling, and then the isotropic Eliashberg equations, with an assumed μ* of 0.13, the conventional value (arXiv:cond-mat/9604124), which we take at the phonons' root mean square energy", "program": "dft", "known_error": "In our tests on 39 superconductors it gave 0.3 to 5.5 times the measured transition temperature, and typically 1.3 times, on 20 its λ was typically 1.5 times the value inferred from experiment, and a few metals that hardly superconduct, or don't, got transitions of up to 12 K."}, "notes": ["The mesh of phonons stands for a supercell 13 Å wide. The electrons' smearing of 0.4 eV, with which the phonons were calculated, can hide a weak charge-density wave. For the sums over the Fermi surface, the phonons and their coupling were interpolated onto a much denser mesh.", "Our own script gets the gap at 0 K, which is Δ and not 2Δ, from the isotropic transition by Mitrović's fit, the coherence length from that gap, and the penetration depth from λ and the plasma energy, as means over directions for a crystal without defects."], "structure": {"cell": {"a": 4.339, "b": 16.95, "c": 4.205}, "sites": [["La", "4c", 0, 0.1058, 0.25], ["Rh", "4c", 0, 0.3192, 0.25], ["Si", "4c", 0, 0.4598, 0.25], ["Si", "4c", 0, 0.7505, 0.25]], "relaxed_in": "r²SCAN", "starting_structure": "a calculated one from the Open Quantum Materials Database"}, "values": {"electron_phonon_coupling_lambda": 0.7, "lambda_by_the_element_that_moves": {"La": 0.19, "Rh": 0.23, "Si": 0.28}, "three_lowest_branches_share_of_lambda_percent": 33, "most_strongly_coupled_share_of_the_zone_that_gives_half_of_lambda_percent": 43, "superconducting_temperature_K": 4.3, "superconducting_temperature_at_other_mu_star_K": {"0.10": 5.8, "0.16": 3.0}, "superconducting_temperature_anisotropic_K": 4.6, "superconducting_temperature_by_mcmillans_formula_K": 4.8, "superconducting_temperature_by_allen_and_dynes_formula_K": 5.0, "superconducting_gap_meV": 0.66, "gap_spread_percent": 31, "london_penetration_depth_nm": 56, "coherence_length_nm": 110, "sommerfeld_coefficient_with_phonon_enhancement_mJ_per_K2_per_mol_of_formula_units": 7.4, "states_of_both_spins_at_fermi_level_per_eV_per_atom": 0.46, "plasma_energy_eV": 4.6, "root_mean_square_fermi_speed_1e6_m_per_s": 0.59, "coupling_weighted_logarithmic_mean_phonon_energy_meV": 16, "coupling_weighted_root_mean_square_phonon_energy_meV": 21, "lambda_times_mean_square_phonon_energy_meV2": 310, "phonon_energy_below_which_half_of_lambda_lies_meV": 14, "highest_phonon_energy_meV": 44}, "measured": ["Measured: superconducting temperature 3.42 K (oC16 (CeNiSi2 type))."], "ground_state": {"method": "r²SCAN", "program": "dft", "energy_above_hull_meV_per_atom": 5, "magnetic_order": "none"}, "notes_on_the_results": {"notes": ["The anisotropic transition temperature is from equations that let the gap vary over the Fermi surface, and follow the density of states away from the Fermi level. At a quarter of that temperature, the middle 90% of the states at the Fermi level have gaps of 0.58 to 0.80 meV, a spread of 31% of their mean.", "With an eighth of the points on the mesh for the Fermi surface, λ comes out within 1%, and the transition within 0.1 K. The full mesh's density of states is within 3% of the converged one. The phonons' own mesh wasn't refined. The phonons were calculated directly at none of the wavevectors that would double the primitive cell, so an instability there could be missed."]}, "run_times": {"this_property": ["r²SCAN single point, 2 runs (8 atoms): 6 s (64 k-points) and 16 s (540 k-points) on 4 vCPUs (AMD EPYC).", "r²SCAN relaxation, 2 runs (8 atoms, 4 steps): 7 s (280 k-points) and 12 s (540 k-points) on 16 vCPUs (AMD EPYC).", "r²SCAN DFPT electron–phonon coupling with its ground state, Boltzmann resistivity and Eliashberg equations (8 atoms, 405 k-points, 15-point q-mesh, 7,680-point fine k- and q-mesh): 19 min on 60 vCPUs (Intel Xeon).", "Together these used 19 vCPU-hours."]}}